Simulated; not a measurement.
{"formula": "Ba3HfZr2O9", "space_group": "P-3m1", "property": "lattice thermal conductivity", "of": {"temperature_K": 300}, "method": {"name": "the phonons' Boltzmann equation with three-phonon, four-phonon and isotope scattering, and wave-like tunnelling between branches, on forces from r²SCAN", "program": "The DFT code, phono3py 4.13 and FourPhonon 1.3, with our own scripts for the force constants", "known_error": "In our test of r²SCAN near 300 K on 44 crystals that are bonded in three dimensions, it lay typically 13% above single crystals' measured values and 50% above polycrystals', and one in ten was off by a factor of 2."}, "notes": ["Hf and Zr are ordered here on sites with like surroundings, over which a real sample may mix them at random. The conductivity is the ordered model's. Scattering by disorder is left out, so the disordered alloy's may be several times lower, above all where it mixes unlike masses.", "The conductivity is a mean over directions, for the perfect lattice as it is at 0 K, whether or not that survives to this temperature.", "The force constants were fitted to the forces in 84 randomly displaced supercells, with Born charges found by perturbation theory with r²SCAN.", "The strongest bonds set the cubic forces' share, which says little of a loosely held atom.", "The carriers' medians are weighted by the heat that each mode carries, and that of the free path needn't be the product of the other two. These medians follow whichever modes still carry the heat, so more scattering can raise them.", "Branches are counted from the lowest at each wavevector.", "The phonons' mesh has 567 wavevectors, and a listed mode's share of the heat is that of all its equivalent wavevectors together. The modes nearest Γ also stand for the longer waves that the mesh misses, so their shares, and those of the lowest frequencies, depend on the mesh. The four-phonon rates are sampled at random, so the lifetime and share of a mode that is scattered mostly that way can be far off.", "Tunnelling between branches is in the conductivity, and is left out of the shares of the heat and of the medians.", "An element's sites are numbered in the order in which the structure lists them.", "Wavevectors q are in the reciprocal axes of the conventional cell.", "The values leave out spin–orbit coupling.", "The remaining notes are on the crystal's structure and ground state.", "The gap in r²SCAN is typically 20 to 30% too narrow, by our tests."], "structure": {"cell": {"a": 5.934, "c": 7.267}, "sites": [["Ba", "1a", 0, 0, 0], ["Ba", "2d", "1/3", "2/3", 0.3331], ["Hf", "1b", 0, 0, 0.5], ["Zr", "2d", "1/3", "2/3", 0.8323], ["O", "3e", 0.5, 0, 0], ["O", "6i", 0.166, 0.834, 0.6657]], "relaxed_in": "r²SCAN", "starting_structure": "a calculated one from the Alexandria database"}, "values": {"conductivity_W_per_m_K": 4.7, "conductivity_by_axis_W_per_m_K": {"a": 4.8, "b": 4.8, "c": 4.3}, "isotopically_pure_conductivity_W_per_m_K": 4.7, "conductivity_in_100_nm_grains_W_per_m_K": 3.9, "conductivity_by_axis_within_one_100_nm_grain_W_per_m_K": {"a": 4.0, "b": 4.0, "c": 3.8}, "frequency_below_which_heat_is_carried_in_100_nm_grains_cm-1": {"50%": 123, "90%": 301}, "percent_of_heat_by_the_lowest_three_branches_in_100_nm_grains": 31, "lattice_thermal_diffusivity_mm2_per_s": 2.0, "isochoric_heat_capacity_MJ_per_m3_K": 2.34, "heat_carriers": {"median_free_path_nm": 4.7, "median_speed_km_per_s": 3.1, "median_lifetime_ps": 2.2, "percent_of_heat_capacity_that_carries_half_the_heat": 5.5}, "frequency_below_which_heat_is_carried_cm-1": {"50%": 100, "90%": 291}, "percent_of_heat_by_frequency_cm-1": {"0 to 50": 28, "50 to 100": 22, "100 to 150": 19, "150 to 200": 7, "200 to 250": 7, "250 to 300": 7, "300 to 350": 5, "over 350": 3}, "percent_of_heat_by_branch": {"1": 13, "2": 12, "3": 17, "4": 1, "5": 1, "6": 2, "7 to 45": 54}, "modes_that_carry_the_most_heat": [{"branch": 3, "at": "q = (1/9, 0, 0)", "equivalent_wavevectors": 6, "frequency_cm-1": 46, "speed_km_per_s": 6.1, "lifetime_ps": 26, "percent_of_heat": 9.0}, {"branch": 2, "at": "q = (1/9, 0, 0)", "equivalent_wavevectors": 6, "frequency_cm-1": 28, "speed_km_per_s": 3.5, "lifetime_ps": 26, "percent_of_heat": 3.1}, {"branch": 1, "at": "q = (1/9, 0, 0)", "equivalent_wavevectors": 6, "frequency_cm-1": 27, "speed_km_per_s": 3.5, "lifetime_ps": 25, "percent_of_heat": 2.9}, {"branch": 3, "at": "q = (0, 1/9, 1/7)", "equivalent_wavevectors": 6, "frequency_cm-1": 62, "speed_km_per_s": 5.6, "lifetime_ps": 9.2, "percent_of_heat": 2.2}, {"branch": 1, "at": "q = (0, 1/9, 1/7)", "equivalent_wavevectors": 6, "frequency_cm-1": 34, "speed_km_per_s": 3.1, "lifetime_ps": 23, "percent_of_heat": 1.8}, {"branch": 3, "at": "q = (0, 0, 1/7)", "equivalent_wavevectors": 2, "frequency_cm-1": 42, "speed_km_per_s": 6.2, "lifetime_ps": 15, "percent_of_heat": 1.7}, {"branch": 3, "at": "q = (1/9, 1/9, 0)", "equivalent_wavevectors": 6, "frequency_cm-1": 76, "speed_km_per_s": 4.9, "lifetime_ps": 10, "percent_of_heat": 1.7}, {"branch": 2, "at": "q = (0, 1/9, 1/7)", "equivalent_wavevectors": 6, "frequency_cm-1": 34, "speed_km_per_s": 3.1, "lifetime_ps": 20, "percent_of_heat": 1.6}], "heat_capacity_weighted_anharmonic_linewidth_percent_of_frequency": 3.1, "cubic_forces_at_classical_thermal_displacements_percent_of_harmonic": 14, "four_phonon_percent_of_heat_carrying_phonons_scattering": 18, "tunnelling_percent_of_conductivity": 15}, "ground_state": {"method": "r²SCAN", "program": "dft", "energy_above_hull_meV_per_atom": 0, "magnetic_order": "none"}, "notes_on_the_results": {"notes": ["The conductivity would be 25% higher without four-phonon scattering, and 2% lower in the relaxation-time approximation.", "Our own correction for the longest sound waves, which phono3py's mesh samples poorly, gives 9% of the conductivity.", "The grains' walls are taken to scatter every phonon. The conductivity in grains includes 0.71 W/(m K) of tunnelling, which was calculated again with the walls' scattering added to the modes' widths. The values by axis within one grain include tunnelling.", "Tunnelling isn't calculated again for the mean values without four-phonon scattering and with one isotope of each element, but is held at 0.71 W/(m K).", "By the fitted force constants, the lowest optical mode at Γ is 88 cm⁻¹, moving the atoms mostly along c, with 90% of its kinetic energy on Ba (49% on Ba1 and 42% on Ba2); and the lowest mode of the waves that double the cell, at A, is 30 cm⁻¹, moving the atoms mostly perpendicular to c, with 100% of its kinetic energy on O (66% on O2 and 34% on O1). Under 40 cm⁻¹ the fit can be off by tens of cm⁻¹, and can hide a weak instability. A mode can be low because its atoms are heavy, so these shares needn't show which atom is held most loosely.", "A separate calculation of its harmonic spectrum, by frozen waves, found no imaginary mode at its own wavevectors."]}, "run_times": {"this_property": ["Drawing of randomly displaced supercells: 2 s on 4 vCPUs (AMD EPYC).", "r²SCAN single point, 50 runs: from 9 s (45 atoms, 12 k-points) to 17 s (75 atoms, 4 k-points) on 16 vCPUs (AMD EPYC), summing to 9.7 min.", "r²SCAN single point, 38 runs: from 13 s (45 atoms, 4 k-points) to 26 s (45 atoms, 2×2×2 k-mesh) on 4 vCPUs (AMD EPYC), summing to 12 min.", "r²SCAN DFPT permittivity and Born charges with their ground state (15 atoms, 4×4×4 k-mesh, further k-points of its own for the field's response): 17 s on 16 vCPUs (AMD EPYC).", "phono3py and FourPhonon, phonon Boltzmann transport with three-phonon scattering and randomly sampled four-phonon processes, after a fit of force constants to given forces (15 atoms, 567 three-phonon q-points): 5.5 min on 16 vCPUs (AMD EPYC).", "Together these used 5.0 vCPU-hours."]}}